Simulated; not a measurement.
{"formula": "Ba3In2Se6", "space_group": "C2/c", "property": "electric field gradients and quadrupole couplings", "method": {"name": "r²SCAN+rVV10", "program": "dft", "known_error": "In our tests on 74 crystals, 83 quadrupole couplings of various elements lay typically 10% from the measured ones, and within 25% four times in five, though small ones can be far off."}, "notes": ["The gradients are for atoms at rest. Vzz is the tensor's principal value of largest size. A coupling is the size of eQVzz/h, for the isotope's tabulated quadrupole moment Q (Stone, IAEA, INDC(NDS)-0833, 2021). A site's number counts its element's sites in the structure's order.", "Spin–orbit coupling is left out, which can move the gradients at and beside In. In our tests it moved some heavy elements' by next to nothing, and Bi's in Bi₂Se₃ by over half.", "The remaining notes are on the crystal's structure and ground state.", "The gap in r²SCAN+rVV10 is typically 20 to 30% too narrow, by our tests."], "structure": {"cell": {"a": 9.678, "b": 15.28, "c": 9.442, "beta": 90.11}, "sites": [["Ba", "4e", 0, 0.0408, 0.25], ["Ba", "8f", 0.0881, 0.3614, 0.0064], ["In", "8f", 0.18, 0.1597, 0.5868], ["Se", "8f", 0.0781, 0.1382, 0.9531], ["Se", "8f", 0.1697, 0.462, 0.3181], ["Se", "8f", 0.2199, 0.3172, 0.6776]], "relaxed_in": "r²SCAN+rVV10", "starting_structure": "a guess, made by putting other elements into a known structure and scaling its cell"}, "values": {"sites": {"Ba1": {"Vzz_1e21_V_per_m2": -6.09, "asymmetry": 0.69, "isotope": "137Ba", "quadrupole_coupling_size_MHz": 34.7, "highest_NQR_line_MHz": 18.7}, "Ba2": {"Vzz_1e21_V_per_m2": 6.26, "asymmetry": 0.64, "isotope": "137Ba", "quadrupole_coupling_size_MHz": 35.7, "highest_NQR_line_MHz": 19.1}, "In": {"Vzz_1e21_V_per_m2": 11.6, "asymmetry": 0.63, "Vzz_axis": "towards a neighbouring Se", "isotope": "115In", "quadrupole_coupling_size_MHz": 217, "highest_NQR_line_MHz": 34.9}, "Se1": {"Vzz_1e21_V_per_m2": 21.2, "asymmetry": 0.25}, "Se2": {"Vzz_1e21_V_per_m2": 24.3, "asymmetry": 0.09}, "Se3": {"Vzz_1e21_V_per_m2": -16.1, "asymmetry": 0.53}}}, "ground_state": {"method": "r²SCAN+rVV10", "program": "dft", "energy_above_hull_meV_per_atom": 36, "magnetic_order": "none"}, "notes_on_the_results": {"notes": ["By Löwdin's projections, In's p orbital along the axis of Vzz holds 0.51 electrons, and the two across it 0.58 each on average. These counts move charge from anions to cations, so they compare only between sites with like neighbours, and to about 0.03 electron. In our tests an imbalance of under 0.2 electron followed the gradient poorly."]}, "run_times": {"this_property": ["r²SCAN+rVV10 single point with electric field gradients (22 atoms, 63 k-points): 27 s on 16 vCPUs (AMD EPYC).", "r²SCAN+rVV10 single point (22 atoms, 63 k-points): 33 s on 16 vCPUs (AMD EPYC).", "Together these used 16 vCPU-minutes."]}}